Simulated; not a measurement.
{"formula": "ZrTaRu2Si2", "space_group": "Pm", "property": "orbital make-up of the electronic states", "method": {"name": "r²SCAN, with Löwdin's projections of the states", "program": "our DFT code", "known_error": "In our tests on 61 crystals, our DFT code and VASP agreed within 0.05 eV on a centre and 1 point on a share nine times in ten, but another choice of orbitals often changes a share by 10 to 60% of itself, and typically moves a centre by 0.1 eV, or by 0.3 for an early metal's d and 0.7 for a metal's p."}, "notes": ["Our DFT code projects the states on free atoms' orbitals, made orthogonal by Löwdin's method, and our own script averages over energy, so counts and shares are approximate.", "A shell's centre is the mean energy of the middle 80% of its filled states, over all its element's atoms, and its marks are the means around their 10% and 90% points. Its count includes its share of the bonds, so a formally empty shell has one too.", "Energies are from the Fermi level, and states are counted down to −12 eV, or −17 for Zr 4d, Ta 5d and Si 3p. A shell may have gaps between its marks, so its centre is a mean and needn't be a level. Weight in a distant band can pull a mark far out, and the centre too.", "Densities of states are of both spins, and are converged to about 5%, except beside narrow peaks and in dips. Those at the Fermi level are averaged over about 0.1 eV, so beside a steep edge they take in its tail.", "The rest of the states lies in shells that aren't named, such as most elements' outer s, or in no orbital, as between the atoms. Most metals' empty p shells aren't projected on, so their neighbours' counts and shares take in part of that weight.", "These states are calculated without spin–orbit coupling, which would split Ta 5d."], "structure": {"cell": {"a": 6.509, "b": 3.767, "c": 11.162, "beta": 90.34}, "sites": [["Zr", "1a", 0, 0, 0], ["Zr", "1a", 0.0007, 0, 0.5787], ["Zr", "1a", 0.4988, 0, 0.4988], ["Ta", "1a", 0.3637, 0, 0.7929], ["Ta", "1a", 0.5015, 0, 0.0808], ["Ta", "1a", 0.8591, 0, 0.2876], ["Ru", "1b", 0.0369, 0.5, 0.7924], ["Ru", "1b", 0.1634, 0.5, 0.1659], ["Ru", "1b", 0.1639, 0.5, 0.4107], ["Ru", "1b", 0.5323, 0.5, 0.2855], ["Ru", "1b", 0.6626, 0.5, 0.914], ["Ru", "1b", 0.6654, 0.5, 0.668], ["Si", "1a", 0.277, 0, 0.2852], ["Si", "1a", 0.7777, 0, 0.7891], ["Si", "1b", 0.2922, 0.5, 0.6278], ["Si", "1b", 0.2961, 0.5, 0.9581], ["Si", "1b", 0.7851, 0.5, 0.124], ["Si", "1b", 0.7893, 0.5, 0.4513]], "relaxed_in": "r²SCAN", "starting_structure": "a calculated one from the Materials Project"}, "values": {"filled_shells": {"Zr 4d": {"electrons_per_atom": 3.1, "centre_eV": -2.86, "lower_mark_eV": -6.7, "upper_mark_eV": -0.8}, "Ta 5d": {"electrons_per_atom": 3.9, "centre_eV": -3.01, "lower_mark_eV": -6.6, "upper_mark_eV": -0.8}, "Ru 4d": {"electrons_per_atom": 7.4, "centre_eV": -2.91, "lower_mark_eV": -5.4, "upper_mark_eV": -1.0}, "Si 3p": {"electrons_per_atom": 2.9, "centre_eV": -3.95, "lower_mark_eV": -6.0, "upper_mark_eV": -1.3}}, "states_at_the_fermi_level_per_eV_per_atom": 0.45, "mean_states_per_eV_per_atom_in_ranges_from_the_fermi_level": {"−1.5 to 0 eV": 0.63, "−0.3 to 0 eV": 0.45, "0 to 0.3 eV": 0.59, "0 to 1.5 eV": 0.59}, "shares_at_the_fermi_level_percent": {"Ru 4d": 40, "Ta 5d": 27, "Zr 4d": 16, "Si 3p": 10, "the rest": 7}, "states_at_the_fermi_level_per_eV_per_atom_of_its_element": {"Zr 4d": 0.42, "Ta 5d": 0.74, "Ru 4d": 0.54, "Si 3p": 0.14}}, "ground_state": {"method": "r²SCAN", "program": "our DFT code", "energy_above_hull_meV_per_atom": 26, "magnetic_order": "none"}, "notes_on_the_results": {"notes": ["Within 1.5 eV of the Fermi level the density of states, per eV and atom and averaged over about 0.1 eV, is highest (1.14) at −1.35 eV. Within 1.5 eV of the Fermi level it is lowest (0.39) at −0.60 eV."]}, "run_times": {"this_property": ["Our DFT code, r²SCAN single point with density of states (18 atoms, 240 k-points, 1,020-point k-mesh for the density of states): 2.8 min on 16 vCPUs (AMD EPYC)."]}}